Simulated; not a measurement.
{"series": "Ions by the loss of NtBu from Mo(NtBu)2X2, in the gas", "what_changes": "the ligand X", "about": "These values are gathered from the members' own records, and the series may have further members that aren't given here. A pair of members is compared in the methods that have both. The methods disagree on it if two put it in opposite orders, each by more than any stated margin, and it's otherwise too close to tell if one is within that margin. Signs are counted likewise. A percentage is null where the mean size is within the margin. Agreement between methods doesn't show that they're right.", "quantities": [{"quantity": "the threshold at 0 K of dissociative attachment, with the electron on what is lost, in eV", "methods_and_checks": ["A threshold is the least energy that an electron has to bring for the parts at rest, with no barrier or resonance calculated, and a negative one means that the step gives out energy. Single points in PySCF, in a triple-zeta basis with diffuse functions (quadruple zeta for CCSD(T)), on ωB97X-D3(BJ) structures, with a shared spin–orbit shift and, unless the value is vertical, zero-point energy. A member may never have been made. Each ion has the lowest form that any start reached. Other isomers weren't searched for, and may lie lower. Thresholds of attachment aren't checked against measurements."], "members": [{"member": "e⁻ + Mo(NtBu)2H2 → Mo(NtBu)H2 + NtBu⁻ (X = H)", "note": "The double hybrid lies 0.69 eV outside the other functionals' range for this value. Either side may be wrong, as where one determinant describes a species badly.", "ωB97M-V": 4.6, "PBE0-D3(BJ)": 4.71, "r²SCAN-D4": 4.78, "B2GP-PLYP-D3(BJ)": 5.47}, {"member": "e⁻ + Mo(NtBu)2Me2 → Mo(NtBu)Me2 + NtBu⁻ (X = Me)", "note": "The double hybrid lies 0.71 eV outside the other functionals' range for this value. Either side may be wrong, as where one determinant describes a species badly.", "ωB97M-V": 4.65, "PBE0-D3(BJ)": 4.74, "r²SCAN-D4": 4.79, "B2GP-PLYP-D3(BJ)": 5.5}, {"member": "e⁻ + Mo(NtBu)2F2 → Mo(NtBu)F2 + NtBu⁻ (X = F)", "note": "The double hybrid lies 0.61 eV outside the other functionals' range for this value. Either side may be wrong, as where one determinant describes a species badly.", "ωB97M-V": 4.06, "PBE0-D3(BJ)": 4.22, "r²SCAN-D4": 4.33, "B2GP-PLYP-D3(BJ)": 4.94}, {"member": "e⁻ + Mo(NtBu)2Cl2 → Mo(NtBu)Cl2 + NtBu⁻ (X = Cl)", "note": "The double hybrid lies 0.72 eV outside the other functionals' range for this value. Either side may be wrong, as where one determinant describes a species badly.", "ωB97M-V": 3.9, "PBE0-D3(BJ)": 4.09, "r²SCAN-D4": 4.18, "B2GP-PLYP-D3(BJ)": 4.9}, {"member": "e⁻ + Mo(NtBu)2Br2 → Mo(NtBu)Br2 + NtBu⁻ (X = Br)", "note": "The double hybrid lies 0.75 eV outside the other functionals' range for this value. Either side may be wrong, as where one determinant describes a species badly.", "ωB97M-V": 3.91, "PBE0-D3(BJ)": 4.1, "r²SCAN-D4": 4.19, "B2GP-PLYP-D3(BJ)": 4.94}, {"member": "e⁻ + Mo(NtBu)2(NH2)2 → Mo(NtBu)(NH2)2 + NtBu⁻ (X = NH2, amido)", "note": "The methods disagree on the spin of Mo(NtBu)(NH2)2: the triplet is lower in PBE0-D3(BJ) and r²SCAN-D4, by up to 0.17 eV. The relaxed Mo(NtBu)(NH2)2 is taken as the singlet in every method. ωB97M-V lies 0.30 eV outside the other functionals' range for this value, so the main value is unsure. In smaller compounds of transition metals where it did so, CCSD(T) usually lay towards the others.", "ωB97M-V": 4.42, "PBE0-D3(BJ)": 4.72, "r²SCAN-D4": 4.75, "B2GP-PLYP-D3(BJ)": 5.1}, {"member": "e⁻ + Mo(NtBu)2(NMe2)2 → Mo(NtBu)(NMe2)2 + NtBu⁻ (X = NMe2, dimethylamido)", "note": "The methods disagree on the spin of Mo(NtBu)(NMe2)2: the triplet is lower in PBE0-D3(BJ), by up to 0.02 eV. The relaxed Mo(NtBu)(NMe2)2 is taken as the singlet in every method.", "ωB97M-V": 4.41, "PBE0-D3(BJ)": 4.68, "r²SCAN-D4": 4.67, "B2GP-PLYP-D3(BJ)": 5.05}, {"member": "e⁻ + Mo(NtBu)2(OH)2 → Mo(NtBu)(OH)2 + NtBu⁻ (X = OH, hydroxo)", "note": "The methods disagree on the spin of Mo(NtBu)(OH)2: the triplet is lower in PBE0-D3(BJ) and r²SCAN-D4, by up to 0.09 eV. The relaxed Mo(NtBu)(OH)2 is taken as the singlet in every method. ωB97M-V lies 0.33 eV outside the other functionals' range for this value, so the main value is unsure. In smaller compounds of transition metals where it did so, CCSD(T) usually lay towards the others.", "ωB97M-V": 4.09, "PBE0-D3(BJ)": 4.42, "r²SCAN-D4": 4.46, "B2GP-PLYP-D3(BJ)": 4.82}], "agreement": {"margin": 0.05, "all methods": {"on_each_member's_sign": {"agree": 8, "disagree": 0}, "on_each_pair's_order": {"agree": 17, "disagree": 3, "too_close_to_tell": 8}}, "PBE0-D3(BJ) against ωB97M-V": {"on_each_member's_sign": {"agree": 8, "disagree": 0}, "on_each_pair's_order": {"agree": 21, "disagree": 0, "too_close_to_tell": 7}, "mean_difference": 0.205, "mean_absolute_difference_as_percent_of_the_mean_size": 4.8, "mean_absolute_difference_in_changes_between_members_as_percent_of_their_mean_size": 29.3}, "r²SCAN-D4 against ωB97M-V": {"on_each_member's_sign": {"agree": 8, "disagree": 0}, "on_each_pair's_order": {"agree": 22, "disagree": 0, "too_close_to_tell": 6}, "mean_difference": 0.264, "mean_absolute_difference_as_percent_of_the_mean_size": 6.2, "mean_absolute_difference_in_changes_between_members_as_percent_of_their_mean_size": 24.1}, "B2GP-PLYP-D3(BJ) against ωB97M-V": {"on_each_member's_sign": {"agree": 8, "disagree": 0}, "on_each_pair's_order": {"agree": 20, "disagree": 2, "too_close_to_tell": 6}, "mean_difference": 0.835, "mean_absolute_difference_as_percent_of_the_mean_size": 19.6, "mean_absolute_difference_in_changes_between_members_as_percent_of_their_mean_size": 47.5}}}, {"quantity": "the threshold at 0 K of dissociative ionisation, in eV", "methods_and_checks": ["A threshold is the least energy that an electron has to bring for the parts at rest, with no barrier or resonance calculated, and a negative one means that the step gives out energy. Single points in PySCF, in a triple-zeta basis with diffuse functions (quadruple zeta for CCSD(T)), on ωB97X-D3(BJ) structures, with a shared spin–orbit shift and, unless the value is vertical, zero-point energy. A member may never have been made. Each ion has the lowest form that any start reached. Other isomers weren't searched for, and may lie lower. The check that follows covers only the members that are marked as within it. On 16 measured thresholds of dissociative ionisation (of halomethanes, three hydrides and three carbonyls), ωB97M-V is off by a mean of 0.25 eV (2.1%), which passes the limit of 3% that was set beforehand, as do its trends."], "members": [{"member": "e⁻ + Mo(NtBu)2H2 → Mo(NtBu)H2⁺ + NtBu + 2 e⁻ (X = H)", "note": "The double hybrid lies 0.62 eV outside the other functionals' range for this value. Either side may be wrong, as where one determinant describes a species badly. In the reference determinant of B2GP-PLYP-D3(BJ), Mo(NtBu)H2⁺ is a mixture of spins (⟨S²⟩ is 0.94, against 0.75 for a pure doublet), which makes B2GP-PLYP-D3(BJ) less sure.", "ωB97M-V": 11.71, "PBE0-D3(BJ)": 11.64, "r²SCAN-D4": 11.72, "B2GP-PLYP-D3(BJ)": 12.35}, {"member": "e⁻ + Mo(NtBu)2Me2 → Mo(NtBu)Me2⁺ + NtBu + 2 e⁻ (X = Me)", "ωB97M-V": 11.32, "PBE0-D3(BJ)": 11.2, "r²SCAN-D4": 11.22, "B2GP-PLYP-D3(BJ)": 11.84}, {"member": "e⁻ + Mo(NtBu)2F2 → Mo(NtBu)F2⁺ + NtBu + 2 e⁻ (X = F)", "note": "The double hybrid lies 0.68 eV outside the other functionals' range for this value. Either side may be wrong, as where one determinant describes a species badly. In the reference determinant of B2GP-PLYP-D3(BJ), Mo(NtBu)F2⁺ is a mixture of spins (⟨S²⟩ is 0.90, against 0.75 for a pure doublet), which makes B2GP-PLYP-D3(BJ) less sure.", "ωB97M-V": 12.27, "PBE0-D3(BJ)": 12.26, "r²SCAN-D4": 12.25, "B2GP-PLYP-D3(BJ)": 12.95}, {"member": "e⁻ + Mo(NtBu)2Cl2 → Mo(NtBu)Cl2⁺ + NtBu + 2 e⁻ (X = Cl)", "note": "The double hybrid lies 0.69 eV outside the other functionals' range for this value. Either side may be wrong, as where one determinant describes a species badly.", "ωB97M-V": 12.16, "PBE0-D3(BJ)": 12.12, "r²SCAN-D4": 12.1, "B2GP-PLYP-D3(BJ)": 12.84}, {"member": "e⁻ + Mo(NtBu)2Br2 → Mo(NtBu)Br2⁺ + NtBu + 2 e⁻ (X = Br)", "note": "The double hybrid lies 0.64 eV outside the other functionals' range for this value. Either side may be wrong, as where one determinant describes a species badly.", "ωB97M-V": 12.08, "PBE0-D3(BJ)": 12.01, "r²SCAN-D4": 12.0, "B2GP-PLYP-D3(BJ)": 12.72}, {"member": "e⁻ + Mo(NtBu)2(NH2)2 → Mo(NtBu)(NH2)2⁺ + NtBu + 2 e⁻ (X = NH2, amido)", "ωB97M-V": 10.86, "PBE0-D3(BJ)": 10.81, "r²SCAN-D4": 10.8, "B2GP-PLYP-D3(BJ)": 11.33}, {"member": "e⁻ + Mo(NtBu)2(NMe2)2 → Mo(NtBu)(NMe2)2⁺ + NtBu + 2 e⁻ (X = NMe2, dimethylamido)", "ωB97M-V": 10.37, "PBE0-D3(BJ)": 10.28, "r²SCAN-D4": 10.25, "B2GP-PLYP-D3(BJ)": 10.77}, {"member": "e⁻ + Mo(NtBu)2(OH)2 → Mo(NtBu)(OH)2⁺ + NtBu + 2 e⁻ (X = OH, hydroxo)", "ωB97M-V": 11.17, "PBE0-D3(BJ)": 11.16, "r²SCAN-D4": 11.18, "B2GP-PLYP-D3(BJ)": 11.7}], "agreement": {"margin": 0.05, "all methods": {"on_each_member's_sign": {"agree": 8, "disagree": 0}, "on_each_pair's_order": {"agree": 27, "disagree": 0, "too_close_to_tell": 1}}, "PBE0-D3(BJ) against ωB97M-V": {"on_each_member's_sign": {"agree": 8, "disagree": 0}, "on_each_pair's_order": {"agree": 27, "disagree": 0, "too_close_to_tell": 1}, "mean_difference": -0.0575, "mean_absolute_difference_as_percent_of_the_mean_size": 0.5, "mean_absolute_difference_in_changes_between_members_as_percent_of_their_mean_size": 5.6}, "r²SCAN-D4 against ωB97M-V": {"on_each_member's_sign": {"agree": 8, "disagree": 0}, "on_each_pair's_order": {"agree": 27, "disagree": 0, "too_close_to_tell": 1}, "mean_difference": -0.0525, "mean_absolute_difference_as_percent_of_the_mean_size": 0.5, "mean_absolute_difference_in_changes_between_members_as_percent_of_their_mean_size": 7.2}, "B2GP-PLYP-D3(BJ) against ωB97M-V": {"on_each_member's_sign": {"agree": 8, "disagree": 0}, "on_each_pair's_order": {"agree": 28, "disagree": 0}, "mean_difference": 0.57, "mean_absolute_difference_as_percent_of_the_mean_size": 5.0, "mean_absolute_difference_in_changes_between_members_as_percent_of_their_mean_size": 15.2}}}, {"quantity": "the threshold at 0 K of dissociative attachment, with the electron on what remains, in eV", "methods_and_checks": ["A threshold is the least energy that an electron has to bring for the parts at rest, with no barrier or resonance calculated, and a negative one means that the step gives out energy. Single points in PySCF, in a triple-zeta basis with diffuse functions (quadruple zeta for CCSD(T)), on ωB97X-D3(BJ) structures, with a shared spin–orbit shift and, unless the value is vertical, zero-point energy. A member may never have been made. Each ion has the lowest form that any start reached. Other isomers weren't searched for, and may lie lower. Thresholds of attachment aren't checked against measurements."], "members": [{"member": "e⁻ + Mo(NtBu)2H2 → Mo(NtBu)H2⁻ + NtBu (X = H)", "note": "The double hybrid lies 0.80 eV outside the other functionals' range for this value. Either side may be wrong, as where one determinant describes a species badly.", "ωB97M-V": 3.8, "PBE0-D3(BJ)": 3.88, "r²SCAN-D4": 3.97, "B2GP-PLYP-D3(BJ)": 4.77}, {"member": "e⁻ + Mo(NtBu)2Me2 → Mo(NtBu)Me2⁻ + NtBu (X = Me)", "note": "The methods disagree on the spin of Mo(NtBu)Me2⁻: the quartet is lower in PBE0-D3(BJ) and r²SCAN-D4, by up to 0.05 eV. The relaxed Mo(NtBu)Me2⁻ is taken as the doublet in every method.", "ωB97M-V": 4.12, "PBE0-D3(BJ)": 4.34, "r²SCAN-D4": 4.43, "B2GP-PLYP-D3(BJ)": 4.91}, {"member": "e⁻ + Mo(NtBu)2F2 → Mo(NtBu)F2⁻ + NtBu (X = F)", "ωB97M-V": 3.04, "PBE0-D3(BJ)": 3.34, "r²SCAN-D4": 3.52, "B2GP-PLYP-D3(BJ)": 3.89}, {"member": "e⁻ + Mo(NtBu)2Cl2 → Mo(NtBu)Cl2⁻ + NtBu (X = Cl)", "note": "The methods disagree on the spin of Mo(NtBu)Cl2⁻: the quartet is lower in PBE0-D3(BJ) and r²SCAN-D4, by up to 0.05 eV. The relaxed Mo(NtBu)Cl2⁻ is taken as the doublet in every method. ωB97M-V lies 0.34 eV outside the other functionals' range for this value, so the main value is unsure. In smaller compounds of transition metals where it did so, CCSD(T) usually lay towards the others.", "ωB97M-V": 2.59, "PBE0-D3(BJ)": 2.93, "r²SCAN-D4": 3.11, "B2GP-PLYP-D3(BJ)": 3.59}, {"member": "e⁻ + Mo(NtBu)2Br2 → Mo(NtBu)Br2⁻ + NtBu (X = Br)", "note": "The methods disagree on the spin of Mo(NtBu)Br2⁻: the doublet is lower in B2GP-PLYP-D3(BJ), by up to 0.13 eV. The relaxed Mo(NtBu)Br2⁻ is taken as the quartet in every method. The double hybrid lies 0.76 eV outside the other functionals' range for this value. Either side may be wrong, as where one determinant describes a species badly.", "ωB97M-V": 2.49, "PBE0-D3(BJ)": 2.72, "r²SCAN-D4": 2.93, "B2GP-PLYP-D3(BJ)": 3.69}, {"member": "e⁻ + Mo(NtBu)2(NH2)2 → Mo(NtBu)(NH2)2⁻ + NtBu (X = NH2, amido)", "ωB97M-V": 3.93, "PBE0-D3(BJ)": 4.15, "r²SCAN-D4": 4.26, "B2GP-PLYP-D3(BJ)": 4.67}, {"member": "e⁻ + Mo(NtBu)2(NMe2)2 → Mo(NtBu)(NMe2)2⁻ + NtBu (X = NMe2, dimethylamido)", "ωB97M-V": 4.05, "PBE0-D3(BJ)": 4.27, "r²SCAN-D4": 4.35, "B2GP-PLYP-D3(BJ)": 4.89}, {"member": "e⁻ + Mo(NtBu)2(OH)2 → Mo(NtBu)(OH)2⁻ + NtBu (X = OH, hydroxo)", "ωB97M-V": 3.45, "PBE0-D3(BJ)": 3.69, "r²SCAN-D4": 3.83, "B2GP-PLYP-D3(BJ)": 4.21}], "agreement": {"margin": 0.05, "all methods": {"on_each_member's_sign": {"agree": 8, "disagree": 0}, "on_each_pair's_order": {"agree": 25, "disagree": 2, "too_close_to_tell": 1}}, "PBE0-D3(BJ) against ωB97M-V": {"on_each_member's_sign": {"agree": 8, "disagree": 0}, "on_each_pair's_order": {"agree": 28, "disagree": 0}, "mean_difference": 0.231, "mean_absolute_difference_as_percent_of_the_mean_size": 6.7, "mean_absolute_difference_in_changes_between_members_as_percent_of_their_mean_size": 10.5}, "r²SCAN-D4 against ωB97M-V": {"on_each_member's_sign": {"agree": 8, "disagree": 0}, "on_each_pair's_order": {"agree": 28, "disagree": 0}, "mean_difference": 0.366, "mean_absolute_difference_as_percent_of_the_mean_size": 10.7, "mean_absolute_difference_in_changes_between_members_as_percent_of_their_mean_size": 17.4}, "B2GP-PLYP-D3(BJ) against ωB97M-V": {"on_each_member's_sign": {"agree": 8, "disagree": 0}, "on_each_pair's_order": {"agree": 25, "disagree": 2, "too_close_to_tell": 1}, "mean_difference": 0.894, "mean_absolute_difference_as_percent_of_the_mean_size": 26.0, "mean_absolute_difference_in_changes_between_members_as_percent_of_their_mean_size": 22.9}}}]}